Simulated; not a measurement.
{"formula": "MgHg2CdTe4", "space_group": "I-42m", "property": "point defect", "of": {"defect": "Hg on Cd's site"}, "method": {"name": "DD-RSH-CAM supercell at one k-point, with the atoms held where r²SCAN+rVV10 left them after a search in PBEsol, and corrected for its size", "program": "VASP 6.6.1, with our DFT code for the band gap and the permittivities, and pydefect 0.10.1 for the correction", "known_error": "This sort of defect wasn't checked systematically, but donors' levels deeper than 0.1 eV were 0.4 eV from measured ones on average, and anion vacancies' 0.2 eV."}, "notes": ["Charges from +2 to −2 were calculated, in a supercell of 48 atoms whose images lie 12.2 Å apart. There, at one mean-value k-point, away from Γ, VASP relaxed 14 defect structures with PBEsol, and then, with r²SCAN+rVV10, the best at each charge that the defect held. A relaxation stops, often at its first step in the second functional, once it is predicted to gain under 4 meV more in the first or 8 meV in the second, and that gain is counted. One that runs out of steps may have up to 50 meV left. The size correction (after Kumagai and Oba) uses a static permittivity of 13.0 to 15.5 by axis.", "An electron that might trap itself beside it wasn't sought. Only the nearest neighbours are listed, so longer bonds may be left out.", "The remaining notes are on the crystal's structure and ground state.", "The ground state's two gaps alone don't show whether spin–orbit coupling has inverted the bands.", "Without spin–orbit coupling, a narrow gap in r²SCAN+rVV10 of a compound of Sb, Te, Hg or Tl can be too wide as well as too narrow.", "With spin–orbit coupling a gap in r²SCAN+rVV10 is usually too narrow, unless the bands are inverted, so it needn't be nearer the real one than the gap without."], "structure": {"cell": {"a": 6.513, "c": 12.954}, "sites": [["Mg", "2a", 0, 0, 0], ["Hg", "4d", 0, 0.5, 0.25], ["Cd", "2b", 0, 0, 0.5], ["Te", "8i", 0.2475, 0.2475, 0.1231]], "relaxed_in": "r²SCAN+rVV10", "starting_structure": "a calculated one from the Alexandria database"}, "values": {"host_band_gap_eV": 1.42, "stable_charges": [0], "transition_levels": []}, "ground_state": {"method": "r²SCAN+rVV10", "program": "our DFT code", "energy_above_hull_meV_per_atom": 11, "magnetic_order": "none"}, "notes_on_the_results": {"notes": ["VASP then ran DD-RSH-CAM on two of the defect's structures and on the perfect cell, with the atoms held. Those are the states that were stable in r²SCAN or might become so, and the hybrid hasn't tested any other charge. The valence-band top is the perfect cell's highest level, moved by r²SCAN's step from its k-point to the true top, and the gap of 1.4 eV is DD-RSH-CAM's by our DFT code. These values leave out spin–orbit coupling, which narrows the ground state's gap by 0.24 eV. DD-RSH-CAM's share of exact exchange falls from 100% at short range to 11% at long range, which is the inverse of the crystal's electronic permittivity, and is half way between at 0.4 Å.", "The defect is neutral at every Fermi level, with no level found in the gap. No positive state was found to be stable in the gap (though the crossing (+2/0) lies only 0.08 eV inside the valence band). No negative state was found to be stable in the gap.", "Counting from the valence-band top, the study from r²SCAN+rVV10's energies, in HSE06's gap of 1.1 eV, has no level in the gap.", "At a charge of 0, it has 4 Te at 2.82 Å, where Cd had 4 Te at 2.82 Å."]}, "run_times": {"this_property": ["Our DFT code, r²SCAN DFPT permittivity and Born charges with their ground state (8 atoms, 147 k-points, further k-points of its own for the field's response): 44 s on 16 vCPUs (AMD EPYC).", "Our DFT code, RPA@r²SCAN dielectric matrix at one q-point with its ground state (8 atoms, 4 k-points, 1,146 empty bands, 150 eV screening cutoff): 25 s on 16 vCPUs (AMD EPYC).", "Our DFT code, DD-RSH-CAM single point (8 atoms, 75 k-points): 79 s on 16 vCPUs (AMD EPYC).", "Our DFT code, r²SCAN single point, 2 runs (8 atoms): 9 s (32 k-points) and 15 s (147 k-points) on 4 vCPUs (AMD EPYC).", "Our DFT code, r²SCAN single point with band energies, 3 runs (8 atoms, 75 k-points): from 11 s (bands at 3 k-points) to 27 s (bands at 61 k-points) on 4 vCPUs (AMD EPYC), summing to 50 s.", "Our DFT code, HSE06 single point (8 atoms, 75 k-points): 44 s on 16 vCPUs (AMD EPYC).", "Our DFT code, r²SCAN DFPT Γ-point phonons, permittivity and Born charges with their ground state (8 atoms, 147 k-points, further k-points of its own for the field's response): 89 s on 16 vCPUs (AMD EPYC).", "pydefect, finite-size charge corrections, 13 runs: 2 to 4 s each on 4 vCPUs, summing to 35 s.", "Its runs, timed or not, include those on the perfect crystal, and the semilocal search for the defect's structures."]}}